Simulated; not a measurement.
{"formula": "K6MoBr12", "space_group": "R-3", "property": "Bader charges", "method": {"name": "r²SCAN+rVV10, with Bader's analysis of the density", "program": "our DFT code", "known_error": "In our tests on over 100 crystals, our DFT code's and VASP's mean charges of an element differed by 0.01 e in the median, and by about 0.3 e at most, in perchlorates, where our DFT code's match a calculation with all the electrons."}, "notes": ["Sites are numbered by element in the order of the structure's list, and are given only where an element's atoms differ by 0.05 e or more.", "A Bader charge is not an oxidation state: in a salt it's usually smaller, and in an alloy it also counts how the atoms share the space.", "Our own script averages the atoms' charges, and gives any maximum of the density on a bond between two like atoms of a non-metal or metalloid to those atoms."], "caution": "The crystal's structure or ground state is in some doubt; see the notes after the results.", "values": {"mean_charges_e": {"K": 0.85, "Mo": 1.84, "Br": -0.58}, "charges_of_unlike_sites_e": {"Br1": -0.76, "Br2": -0.39}, "mean_basin_volumes_Å3": {"K": 22.3, "Mo": 12.6, "Br": 42.1}}, "structure": {"cell": {"a": 12.632, "c": 17.156}, "sites": [["K", "18f", 0.0143, 0.2598, 0.5968], ["Mo", "3a", 0, 0, 0], ["Br", "18f", 0.0111, 0.2545, 0.4115], ["Br", "18f", 0.0928, 0.9076, 0.9168]], "relaxed_in": "r²SCAN+rVV10", "starting_structure": "a calculated one from the Alexandria database"}, "ground_state": {"method": "r²SCAN+rVV10", "program": "our DFT code", "energy_above_hull_meV_per_atom": 143, "magnetic_order": "none"}, "notes_on_the_results": {"notes": ["The basins leave out 18% of the cell, where the density is under 0.001 electrons per bohr³.", "The remaining notes are on the crystal's structure and ground state.", "At its size, the gap in r²SCAN+rVV10 is typically 20 to 40% too narrow, by our tests, and can be under half the real one."]}, "run_times": {"this_property": ["Our DFT code, r²SCAN+rVV10 single point with Bader charges (19 atoms, 54 k-points): 28 s on 16 vCPUs (Intel Xeon)."]}}